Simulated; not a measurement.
{"formula": "Ce3Al", "space_group": "P6_3/mmc", "property": "sound speeds, the Debye temperature, and rough estimates of the thermal conductivity", "method": {"name": "Christoffel's equation for sound, starting from the crystal as relaxed in optB86b-vdW", "program": "VASP 6.6.1", "in_general": "The elastic constants, from strained cells in the ground state's own method, give the speeds and the Debye temperature. Cahill's model gives the conductivity of a glass, and Slack's formula a rough one for the crystal, with no scattering calculated and the anharmonicity guessed from Poisson's ratio. In our test on 51 measured crystals, with r²SCAN's elastic constants, Slack's was typically off by a factor of 2.6, either way. The ground state's own program gives the stresses. Our own scripts fit the elastic constants to them, and apply the published formulas."}, "values": {"longitudinal_sound_speed_of_a_polycrystal_in_km/s": null, "shear_sound_speed_of_a_polycrystal_in_km/s": null, "Debye_mean_of_the_sound_speeds_in_km/s": null, "highest_sound_speed_in_any_direction_in_km/s": null, "lowest_sound_speed_in_any_direction_in_km/s": null, "acoustic_impedance_of_a_polycrystal_in_MRayl": null, "Debye_temperature_from_the_elastic_constants_in_K": null, "least_lattice_thermal_conductivity_at_300_K_by_Cahill's_model_in_W/(m_K)": null, "lattice_thermal_conductivity_at_300_K_by_Slack's_formula_in_W/(m_K)": null}, "structure": {"cell": {"a": 6.678, "c": 5.17}, "sites": [["Ce", "6h", 0.8198, 0.6396, 0.25], ["Al", "2c", "1/3", "2/3", 0.25]], "relaxed_in": "optB86b-vdW", "starting_structure": "a measured one from the Crystallography Open Database"}, "notes_on_the_results": {"notes": ["Sound, from the elastic constants by VASP's optB86b-vdW: not settled, since a strained cell's calculation failed."]}, "run_times": {"this_calculation": ["The learned potential PET-OMat, finite-difference Hessian to precondition DFT's relaxation, 4 runs (8 atoms): 9 to 11 s each on 4 vCPUs (AMD EPYC), summing to 41 s.", "VASP, optB86b-vdW relaxation in a fixed cell for the elastic constants, 2 runs (8 atoms, 1,300 k-points, spin-polarised, 3 steps): 11 to 21 min each on 16 vCPUs.", "VASP, optB86b-vdW relaxation in a fixed cell for the elastic constants, unfinished (8 atoms, 1,300 k-points, spin-polarised): 6.0 h on 16 vCPUs (AMD EPYC).", "Together these used 105 vCPU-hours."]}}